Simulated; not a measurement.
{"formula": "Au2Zn", "space_group": "I4/mmm", "property": "plasma frequency and Fermi velocity", "method": {"name": "r²SCAN", "program": "The DFT code and BoltzTraP2 26.3.1", "known_error": "In our tests on 28 metals, its plasma frequencies missed the measured ones by 13% in the median and were mostly too high, most of all in the magnets Fe and FeSn, at 1.7 and 2.6 times the measured."}, "notes": ["BoltzTraP2 interpolated the bands from 351 irreducible k-points. The sums over the Fermi surface are at 300 K, without spin–orbit coupling. The plasma frequency is Drude's, unscreened. All electrons are taken to have one mean free path λ, which isn't calculated. Correlations that make electrons heavier are left out."], "structure": {"cell": {"a": 3.013, "c": 10.744}, "sites": [["Au", "4e", 0, 0, 0.3458], ["Zn", "2a", 0, 0, 0]], "relaxed_in": "r²SCAN", "starting_structure": "a calculated one, made by putting other elements into a structure from the Materials Project or the Crystallography Open Database and relaxing it with the learned potential PET-OMat"}, "values": {"plasma_frequency_eV": 8.5, "rms_fermi_velocity_1e5_m_per_s": 13.4, "resistivity_times_mean_free_path_1e-16_ohm_m2": 9.38, "lowest_plasma_frequency_eV": 8.45, "highest_plasma_frequency_eV": 8.58, "resistivity_times_mean_free_path_along_best_axis_1e-16_ohm_m2": 9.28, "resistivity_times_mean_free_path_along_worst_axis_1e-16_ohm_m2": 9.6}, "ground_state": {"method": "r²SCAN", "program": "dft", "energy_above_hull_meV_per_atom": 7, "magnetic_order": "none"}, "notes_on_the_results": {"notes": ["The plasma frequency is 8.45 eV in the ab plane and 8.58 along c, with a root mean square of 8.50. On their own k-mesh, these sums have 0.25 states per eV and atom at the Fermi level.", "The resistivity times λ is 9.28 × 10⁻¹⁶ Ω m² in the ab plane and 9.60 along c, with a harmonic mean of 9.38."]}, "run_times": {"this_property": ["r²SCAN single point with band energies, 3 runs (3 atoms, 972 k-points): from 8 s (bands at 161 k-points) to 10 s (bands at 320 k-points) on 4 vCPUs (AMD EPYC), summing to 26 s.", "BoltzTraP2, band interpolation and Boltzmann transport, 2 runs (3 atoms, 3 bands): 7 s (161 irreducible k-points) and 7 s (351 irreducible k-points) on 4 vCPUs (AMD EPYC).", "Together these used 2.7 vCPU-minutes."]}}